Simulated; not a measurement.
{"formula": "HfNbRu2", "space_group": "Pmma", "property": "plasma frequency and Fermi velocity", "method": {"name": "r²SCAN", "program": "The DFT code and BoltzTraP2 26.3.1", "known_error": "In our tests on 28 metals, its plasma frequencies missed the measured ones by 13% in the median and were mostly too high, most of all in the magnets Fe and FeSn, at 1.7 and 2.6 times the measured."}, "notes": ["BoltzTraP2 interpolated the bands from 276 irreducible k-points. The sums over the Fermi surface are at 300 K, without spin–orbit coupling. The plasma frequency is Drude's, unscreened. All electrons are taken to have one mean free path λ, which isn't calculated. Correlations that make electrons heavier are left out.", "These are the figures of the magnetic order that is given, and can change much with that order."], "caution": "The crystal's structure or ground state is in some doubt; see the notes after the results.", "values": {"plasma_frequency_eV": 4.17, "rms_fermi_velocity_1e5_m_per_s": 3.9, "resistivity_times_mean_free_path_1e-16_ohm_m2": 12.5, "lowest_plasma_frequency_eV": 2.56, "highest_plasma_frequency_eV": 4.84, "resistivity_times_mean_free_path_along_best_axis_1e-16_ohm_m2": 9.05, "resistivity_times_mean_free_path_along_worst_axis_1e-16_ohm_m2": 31.9, "spin_polarisation_of_current_percent": 1}, "structure": {"cell": {"a": 4.513, "b": 3.196, "c": 9.038}, "sites": [["Hf", "2e", 0.25, 0, 0.1277], ["Nb", "2e", 0.25, 0, 0.6187], ["Ru", "2f", 0.25, 0.5, 0.3745], ["Ru", "2f", 0.25, 0.5, 0.8714]], "relaxed_in": "r²SCAN", "starting_structure": "a calculated one from the Alexandria database"}, "ground_state": {"method": "r²SCAN", "program": "dft", "energy_above_hull_meV_per_atom": 52, "magnetic_order": "ferromagnetic", "kind_of_order_is_decided_in_this_method": false}, "notes_on_the_results": {"notes": ["The plasma frequency is 4.84 eV along b, 4.70 along a and 2.56 along c, with a root mean square of 4.17.", "The resistivity times λ is 9.05 × 10⁻¹⁶ Ω m² along b, 10.2 along a and 31.9 along c, with a harmonic mean of 12.5.", "The mean plasma frequency is 2.96 eV for the majority spin and 2.93 eV for the minority spin, which add in squares. In these sums the two spins have 0.53 and 0.19 states per eV and atom, with root-mean-square velocities of 3.22 and 5.35 × 10⁵ m/s. With one relaxation time, the current's spin polarisation is 1%, in favour of the majority spin.", "The remaining notes are on the crystal's structure and ground state.", "The magnetic order is undecided, since the lowest states are too close to rank with confidence. DFT often gives a metal weak moments that the real one lacks, so this one's may not be real."]}, "run_times": {"this_property": ["r²SCAN single point with band energies, 3 runs (8 atoms, 640 k-points, spin-polarised): from 26 s (bands at 115 k-points) to 70 s (bands at 320 k-points) on 16 vCPUs (Intel Xeon), summing to 2.1 min.", "BoltzTraP2, band interpolation and Boltzmann transport, 2 runs (8 atoms, 21 bands): 10 s (115 irreducible k-points) and 11 s (276 irreducible k-points) on 4 vCPUs (AMD EPYC).", "Together these used 35 vCPU-minutes."]}}